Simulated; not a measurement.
{"formula": "MgSi2", "space_group": "R-3m", "property": "relaxed structure and formation energy", "method": {"name": "r²SCAN", "program": "dft", "known_error": "On alloys and other crystals with few anions or none in our tests, it missed measured formation enthalpies by 0.05 eV per atom and volumes by 1.5% on average. Its competing phases and elements may have used one too. Put on one zero, their energies agreed within 0.13 meV per atom in nine of ten, but about one magnetic run in fifty ended in another state."}, "notes": ["A learned potential took the relaxation's first steps, and DFT finished it. No distortion of lower symmetry was looked for, except any that an order of spins or orbitals brings, so the crystal may be unstable against one.", "The hull is built from a list of measured and predicted phases of these elements, in the same method. Most of those were relaxed by a learned potential and then loosely by DFT, which in a few left the potential's cell as it was.", "The states at the Fermi level are averaged over about 0.1 eV.", "The formation energy is relative to hcp Mg and diamond Si.", "The relaxed crystal is itself among the listed phases, one from the Materials Project."], "caution": "Some of these results are doubtful; see the notes after them.", "values": {"formation_energy_eV_per_atom": 0.031, "energy_above_hull_meV_per_atom": 133, "cohesive_energy_eV_per_atom": 3.65, "band_gap_eV": 0.0, "states_at_fermi_level_per_eV_per_atom": 0.24, "unenhanced_sommerfeld_coefficient_mJ_per_K2_per_mol_of_atoms": 0.57, "density_g_per_cm3": 2.33, "volume_Å3_per_atom": 19.16, "magnetic_order": "none", "dimensions_of_bonding": 3, "is_polar": false, "nearest_neighbours_Å": {"Si–Si": 2.38, "Mg–Si": 2.86}, "neighbours": {"Mg": "8 Si (6 at 2.86 and 2 at 2.88 Å)", "Si": "3 Si at 2.38 Å and 4 Mg (3 at 2.86 and 1 at 2.88 Å)"}, "shortest_distances_of_other_pairs_Å": {"Mg–Mg": 3.73}, "lowest_mixture_of_other_formulas": [{"formula": "Mg2Si", "space_group": "Fm-3m", "share_of_atoms": 0.5, "formation_energy_eV_per_atom": -0.204, "structure_is_from": "the Materials Project"}, {"formula": "Si", "share_of_atoms": 0.5}], "energy_above_that_mixture_meV_per_atom": 133}, "structure": {"cell": {"a": 3.733, "c": 14.282}, "sites": [["Mg", "3a", 0, 0, 0], ["Si", "6c", 0, 0, 0.2018]], "relaxed_in": "r²SCAN", "before_relaxation": {"source": "a calculated one from the Alexandria database", "space_group": "R-3m", "cell": {"a": 3.746, "c": 14.372}, "sites": [["Mg", "3a", 0, 0, 0], ["Si", "6c", 0, 0, 0.2022]]}}, "notes_on_the_results": {"notes": ["Learned potentials relaxed some other structures of this formula and put them higher, and DFT didn't calculate them, so one may still be lower.", "No moments survive from a start with parallel spins."]}, "run_times": {"relaxation_and_ground_state": ["The learned potential PET-MAD, first guess at the structure, which DFT may not use (3 atoms): 15 s on 4 vCPUs (AMD EPYC).", "r²SCAN single point, 3 runs (3 atoms): from 4 s (675 k-points, light settings) to 6 s (196 k-points, spin-polarised) on 4 vCPUs (AMD EPYC), summing to 15 s.", "r²SCAN relaxation (3 atoms, 700 k-points, 6 steps): 7 s on 4 vCPUs (AMD EPYC).", "r²SCAN relaxation (3 atoms, 5,324 k-points, 4 steps): 9 s on 16 vCPUs (AMD EPYC).", "r²SCAN single point with band energies (3 atoms, 864 k-points, bands at 396 k-points): 8 s on 4 vCPUs (AMD EPYC).", "Together these used 5.4 vCPU-minutes."]}}